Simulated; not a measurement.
{"material": "amorphous SiO₂/largely crystalline HfO₂ with an oxide layer of 75% Al and 25% Ca", "family": "dipole layers between amorphous silica and largely crystalline hafnia", "design": {"dopant": "Ca", "codopant": "Al", "share": 75}, "added_cations_1e14_per_cm2": {"Al": 5.44, "Ca": 1.81}, "method": "Learned potentials made this structure. NEP89 quenched the two films, and PET-MAD relaxed them, and then, with every mass set to 25 u, melted the middle of the stack at 5000 K, held it at 3200 K for 4.5 ps, cooled it to 1400 K in 9 ps and then to 100 K, and relaxed it. r²SCAN at 500 eV (PAW, Γ point, dipole correction) then relaxed it for up to 12 steps, towards 0.12 eV/Å. Atoms tagged 0 stayed where the potentials put them, and those tagged 2 moved as one body. The undoped stacks' and crystalline oxides' values were calculated beforehand in the DFT code, with the same PAW files. A threshold shift is the vacuum step of a blank, which is the same stack with a layer of HfO₂, less this stack's.", "check_against_measurements": "This method missed its check: for six elements, differences between mean shifts were 0.32 V off, where 0.25 was allowed and predicting no change gives 0.44. That supports a large change's direction, and not its size. The other quantities are unchecked. Measured with Al alone, in other stacks: +40 mV for each 10¹⁴/cm² (Suarez-Segovia et al., IEEE Electron Device Letters), and +0.12 V for 0.56 nm of its oxide (Zheng et al., IEEE Transactions on Electron Devices, 2022). No measured shift was compared for Ca.", "limits": "There is no silicon channel, gate metal or fixed charge, and the layer was put at the interface by hand. The potentials have no explicit long-range electrostatics. PET-MAD's energies favour large dipoles more than r²SCAN's do, so it probably exaggerates differences between layers. The slab's free faces can set its gap. The melt's height is fixed by an assumed volume for each oxide, which the added thickness mostly repeats.", "note": "This is one small glass. Its step scatters from glass to glass by 0.6 to 1.2 V, depending on the layer, so only the mean of many is a prediction. A state's shares are as the DFT code divides it among the atoms, and another division would give other shares.", "zero_of_the_shifts": "The blank only adds HfO₂ to HfO₂, which should shift nothing, yet its vacuum step lies 0.26 ± 0.05 V from that of the stack with no layer, for an unknown cause. So the zero of these shifts is unsure by about that much, and those from the blank were mostly more negative than the measured ones. This layer's mean shift is negative from the blank and positive from the stack with no layer, so the calculation doesn't show which way it moves a threshold.", "threshold_shift_of_all_cells_V": {"mean": -0.211, "standard_error": 0.076, "cells": 126, "mean_from_the_stack_with_no_layer": 0.06}, "r2SCAN": {"vacuum_step_hafnia_less_silica_eV": -0.792, "slab_gap_eV": 4.453, "highest_filled_state_shares": {"Si": 0.0, "O": 0.95, "Hf": 0.05, "Al": 0.0, "Ca": 0.0}, "lowest_empty_state_shares": {"Si": 0.0, "O": 0.39, "Hf": 0.6, "Al": 0.0, "Ca": 0.0}, "threshold_shift_V": -1.183, "largest_force_left_eV_per_angstrom": 0.115, "dopants": {"Al": {"effective_coordination_number": 4.06, "oxygen_bond_angstrom": 1.779, "share_of_its_oxygens_on_Si": 0.38, "share_of_its_oxygens_on_Hf": 0.62}, "Ca": {"effective_coordination_number": 4.72, "oxygen_bond_angstrom": 2.359, "share_of_its_oxygens_on_Si": 0.33, "share_of_its_oxygens_on_Hf": 0.67}}, "Si_O_Si_bridges": 43, "oxygens_on_one_Si": 10, "O_O_bonds": 0}, "structure_from_the_learned_potentials": {"cell_angstrom": [10.5, 10.5, 29.0], "elements": "Si Si O O O Si O Si Si O O Si O O Si O O O O O O Si O O Si Si Si Si O O O Si O O O O Si O Si O O O O O Si O O O Si O O Si O Si O O Si O O O Si O Si O O O O O Si O Si O O O O Hf O Hf O Hf O O Hf O Hf Hf O O Hf O O O Hf O Hf O Hf O O O Hf O Hf O Hf Hf O Hf O O O O O O O O O O O O Hf O O O O Hf Hf O O Hf O O O Hf Hf Hf O Hf O O Hf O O O O Al O Ca Al O O O Al Ca Al O O O Al O O O Al", "tags": "0110110001000111101101101011110110011101111111001001001110100000110001002121111122221222211212122111112211122121112121212212121212222122211122111111111111111111111", "positions_angstrom": [[5.265, 9.789, 6.499], [7.556, 5.8, 9.548], [0.132, 0.58, 14.787], [4.364, 3.748, 6.903], [6.876, 7.012, 10.44], [2.084, 5.548, 12.349], [2.082, 4.79, 7.554], [4.171, 7.804, 8.512], [0.012, 1.104, 7.226], [2.882, 9.591, 12.174], [4.382, 6.175, 8.231], [0.307, 8.926, 6.234], [2.952, 1.602, 7.708], [0.376, 2.985, 13.829], [7.974, 7.999, 11.209], [7.504, 3.475, 12.774], [5.966, 0.522, 13.574], [5.263, 8.869, 7.876], [9.813, 8.41, 14.727], [7.24, 9.407, 11.632], [6.665, 4.502, 9.024], [3.703, 8.276, 11.695], [1.795, 2.934, 9.439], [0.81, 10.486, 6.337], [0.034, 1.48, 13.45], [8.231, 9.89, 6.471], [8.455, 7.801, 14.167], [6.31, 9.616, 12.96], [2.958, 4.312, 11.775], [1.039, 0.906, 12.301], [0.596, 0.721, 8.724], [8.435, 2.593, 11.81], [7.199, 4.358, 15.117], [3.448, 6.298, 5.863], [4.139, 8.991, 5.573], [8.65, 5.322, 10.651], [2.54, 0.627, 11.827], [9.848, 3.208, 11.299], [2.056, 1.378, 9.042], [2.9, 6.955, 12.163], [9.157, 8.257, 10.101], [10.204, 10.049, 17.463], [7.047, 8.699, 14.158], [7.52, 2.324, 10.466], [10.115, 4.646, 10.624], [3.525, 1.785, 12.449], [1.498, 8.148, 5.443], [10.365, 4.466, 9.03], [8.303, 5.274, 15.862], [6.758, 9.815, 5.812], [2.825, 8.132, 7.654], [6.236, 3.159, 9.895], [8.307, 6.558, 8.323], [2.994, 7.885, 6.046], [4.01, 8.137, 10.103], [2.791, 0.626, 10.225], [4.104, 3.298, 12.24], [8.932, 0.849, 6.862], [8.637, 7.408, 12.59], [9.318, 9.075, 5.545], [3.603, 5.219, 7.124], [0.397, 2.699, 7.115], [4.455, 2.186, 7.51], [5.073, 0.924, 6.673], [5.297, 3.488, 11.174], [0.719, 5.516, 11.442], [5.297, 2.321, 8.909], [10.45, 8.149, 7.652], [1.056, 3.74, 8.224], [5.048, 8.511, 12.643], [9.045, 8.014, 8.482], [8.076, 9.159, 7.904], [2.066, 5.638, 23.497], [2.204, 9.522, 16.302], [9.061, 5.638, 23.494], [5.281, 3.121, 18.235], [7.208, 7.655, 18.559], [3.681, 5.936, 19.443], [9.088, 6.983, 20.006], [7.284, 0.85, 19.459], [9.054, 2.828, 23.553], [2.06, 0.387, 23.503], [0.312, 1.679, 23.131], [0.316, 0.426, 21.548], [0.332, 6.058, 19.39], [9.068, 9.516, 22.034], [9.066, 0.389, 23.505], [0.312, 3.152, 21.745], [3.813, 6.927, 23.13], [1.952, 1.781, 19.666], [4.523, 6.31, 15.544], [5.563, 8.077, 23.557], [7.507, 5.804, 19.427], [5.559, 0.387, 23.49], [0.528, 8.424, 16.315], [7.321, 0.42, 21.547], [2.064, 4.265, 22.026], [8.954, 4.44, 19.87], [3.746, 4.595, 17.798], [2.172, 4.482, 19.889], [3.884, 4.432, 15.59], [4.661, 8.774, 15.259], [9.059, 4.263, 22.028], [7.299, 5.674, 21.547], [3.544, 7.971, 16.694], [2.004, 3.234, 18.217], [0.496, 1.939, 17.637], [5.556, 4.267, 22.03], [2.066, 2.829, 23.554], [2.056, 7.01, 19.322], [2.063, 8.079, 23.555], [9.2, 1.731, 19.489], [2.014, 9.775, 19.849], [5.63, 4.745, 19.687], [7.318, 8.398, 21.745], [0.336, 4.488, 18.106], [5.559, 5.635, 23.508], [7.189, 2.639, 18.304], [3.801, 0.418, 21.542], [7.085, 10.125, 17.971], [5.564, 9.509, 22.026], [5.556, 2.828, 23.554], [3.618, 1.873, 17.842], [3.814, 8.394, 21.737], [5.361, 1.716, 19.685], [3.808, 1.678, 23.123], [9.179, 3.198, 18.081], [3.81, 3.142, 21.729], [4.676, 7.32, 18.349], [7.313, 6.927, 23.131], [0.316, 8.398, 21.735], [0.318, 5.675, 21.542], [7.306, 3.148, 21.735], [0.373, 0.478, 19.364], [0.316, 6.931, 23.125], [2.065, 9.515, 22.028], [3.818, 5.671, 21.546], [3.697, 0.429, 19.397], [8.825, 2.107, 16.346], [1.871, 6.962, 16.361], [7.309, 1.681, 23.126], [9.068, 8.077, 23.557], [9.833, 4.946, 15.529], [6.083, 6.252, 13.289], [7.957, 6.768, 15.33], [0.796, 4.276, 14.883], [8.977, 1.394, 12.815], [7.197, 2.05, 14.82], [6.46, 4.639, 13.531], [2.073, 3.657, 16.003], [5.159, 2.988, 16.165], [8.053, 5.071, 17.488], [5.837, 8.859, 18.452], [3.967, 0.426, 15.852], [5.413, 7.432, 14.359], [4.343, 9.745, 17.775], [1.903, 5.3, 13.935], [9.098, 9.727, 19.895], [10.146, 0.974, 16.394], [10.13, 7.498, 17.894], [5.518, 9.676, 19.996], [4.76, 3.824, 13.671], [8.846, 8.354, 18.815]]}, "structure_after_r2SCAN": {"cell_angstrom": [10.5, 10.5, 29.0], "elements": "Si Si O O O Si O Si Si O O Si O O Si O O O O O O Si O O Si Si Si Si O O O Si O O O O Si O Si O O O O O Si O O O Si O O Si O Si O O Si O O O Si O Si O O O O O Si O Si O O O O Hf O Hf O Hf O O Hf O Hf Hf O O Hf O O O Hf O Hf O Hf O O O Hf O Hf O Hf Hf O Hf O O O O O O O O O O O O Hf O O O O Hf Hf O O Hf O O O Hf Hf Hf O Hf O O Hf O O O O Al O Ca Al O O O Al Ca Al O O O Al O O O Al", "tags": "0110110001000111101101101011110110011101111111001001001110100000110001002121111122221222211212122111112211122121112121212212121212222122211122111111111111111111111", "positions_angstrom": [[5.265, 9.789, 6.499], [7.559, 5.784, 9.54], [0.144, 0.246, 14.568], [4.364, 3.748, 6.903], [6.868, 6.995, 10.404], [2.078, 5.397, 12.312], [2.082, 4.79, 7.554], [4.171, 7.804, 8.512], [0.012, 1.104, 7.226], [2.97, 9.492, 12.154], [4.382, 6.175, 8.231], [0.307, 8.926, 6.234], [2.952, 1.602, 7.708], [0.341, 2.706, 13.707], [7.974, 7.944, 11.195], [7.52, 3.182, 12.728], [5.828, 0.224, 13.664], [5.263, 8.869, 7.876], [9.821, 8.082, 14.667], [7.226, 9.317, 11.685], [6.665, 4.502, 9.024], [3.702, 8.125, 11.692], [1.797, 2.928, 9.442], [0.81, 10.486, 6.337], [0.028, 1.21, 13.286], [8.231, 9.89, 6.471], [8.438, 7.528, 14.117], [6.265, 9.366, 13.003], [3.0, 4.231, 11.668], [1.064, 0.728, 12.124], [0.596, 0.721, 8.724], [8.462, 2.395, 11.702], [7.157, 4.066, 15.03], [3.448, 6.298, 5.863], [4.139, 8.991, 5.573], [8.626, 5.261, 10.646], [2.585, 0.491, 11.73], [9.838, 3.111, 11.231], [2.056, 1.378, 9.042], [2.857, 6.833, 12.165], [9.154, 8.25, 10.099], [10.21, 9.609, 17.278], [7.043, 8.434, 14.152], [7.55, 2.237, 10.336], [10.083, 4.574, 10.619], [3.535, 1.68, 12.327], [1.498, 8.148, 5.443], [10.365, 4.466, 9.03], [8.294, 4.947, 15.756], [6.758, 9.815, 5.812], [2.825, 8.132, 7.654], [6.277, 3.134, 9.861], [8.307, 6.558, 8.323], [2.994, 7.885, 6.046], [3.988, 8.069, 10.097], [2.829, 0.528, 10.132], [4.111, 3.188, 12.152], [8.932, 0.849, 6.862], [8.632, 7.257, 12.522], [9.318, 9.075, 5.545], [3.603, 5.219, 7.124], [0.397, 2.699, 7.115], [4.455, 2.186, 7.51], [5.073, 0.924, 6.673], [5.365, 3.426, 11.167], [0.697, 5.412, 11.444], [5.297, 2.321, 8.909], [10.45, 8.149, 7.652], [1.056, 3.74, 8.224], [5.073, 8.242, 12.592], [9.045, 8.014, 8.482], [8.076, 9.159, 7.904], [2.009, 5.106, 23.331], [2.178, 9.069, 16.154], [9.005, 5.106, 23.328], [5.241, 2.634, 18.107], [7.15, 7.151, 18.418], [3.612, 5.458, 19.308], [9.018, 6.456, 19.887], [7.238, 0.345, 19.295], [8.998, 2.296, 23.387], [2.004, -0.145, 23.337], [0.256, 1.147, 22.965], [0.26, -0.106, 21.381], [0.27, 5.55, 19.255], [9.012, 8.985, 21.868], [9.01, -0.143, 23.339], [0.255, 2.62, 21.579], [3.757, 6.395, 22.963], [1.907, 1.281, 19.495], [4.543, 5.925, 15.417], [5.506, 7.545, 23.39], [7.439, 5.291, 19.287], [5.502, -0.145, 23.324], [0.527, 7.951, 16.241], [7.265, -0.112, 21.381], [2.008, 3.733, 21.86], [8.887, 3.923, 19.71], [3.709, 4.135, 17.661], [2.132, 3.97, 19.724], [3.854, 4.062, 15.523], [4.627, 8.385, 15.12], [9.002, 3.731, 21.861], [7.243, 5.142, 21.381], [3.531, 7.547, 16.556], [1.965, 2.747, 18.052], [0.463, 1.475, 17.462], [5.5, 3.735, 21.864], [2.009, 2.298, 23.388], [1.985, 6.512, 19.264], [2.007, 7.548, 23.389], [9.157, 1.227, 19.31], [1.966, 9.272, 19.665], [5.574, 4.236, 19.539], [7.261, 7.866, 21.578], [0.288, 4.0, 17.949], [5.502, 5.103, 23.342], [7.142, 2.144, 18.12], [3.745, -0.114, 21.376], [7.027, 9.641, 17.804], [5.508, 8.977, 21.86], [5.5, 2.296, 23.388], [3.581, 1.395, 17.678], [3.758, 7.862, 21.57], [5.319, 1.216, 19.533], [3.752, 1.146, 22.957], [9.14, 2.707, 17.919], [3.754, 2.61, 21.562], [4.615, 6.846, 18.228], [7.256, 6.395, 22.965], [0.26, 7.866, 21.568], [0.261, 5.143, 21.376], [7.25, 2.616, 21.569], [0.331, -0.02, 19.19], [0.26, 6.399, 22.959], [2.009, 8.984, 21.862], [3.761, 5.139, 21.379], [3.646, -0.062, 19.236], [8.81, 1.652, 16.167], [1.878, 6.482, 16.307], [7.252, 1.149, 22.959], [9.012, 7.545, 23.391], [9.816, 4.65, 15.378], [6.137, 5.975, 13.155], [7.943, 6.458, 15.252], [0.788, 3.963, 14.778], [9.011, 1.124, 12.584], [7.094, 1.776, 14.786], [6.457, 4.357, 13.436], [2.046, 3.255, 15.85], [5.13, 2.586, 16.031], [8.055, 4.64, 17.359], [5.799, 8.367, 18.299], [3.981, 0.008, 15.672], [5.412, 7.069, 14.259], [4.314, 9.276, 17.623], [1.899, 5.023, 13.867], [9.047, 9.218, 19.72], [10.14, 0.523, 16.192], [10.102, 7.031, 17.801], [5.476, 9.174, 19.835], [4.756, 3.601, 13.605], [8.784, 7.809, 18.714]]}, "run_times": ["melt and quench of 2 cells with the learned potential PET-MAD, 64 runs (163 atoms): 1,989 to 5,285 s each on 4 vCPUs (AMD EPYC, Intel Xeon).", "r²SCAN relaxation, 127 runs (163 atoms): 100 to 832 s each on 16 vCPUs (AMD EPYC, Intel Xeon).", "HSE06 single point, 4 runs (163 atoms): 403 to 799 s each on 16 vCPUs (AMD EPYC, Intel Xeon)."]}